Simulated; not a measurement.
{"formula": "MgSn(SO4)2", "space_group": "C2/m", "property": "Seebeck coefficient against doping and temperature", "of": {"carriers": "electrons"}, "method": {"name": "Boltzmann equation at a constant relaxation time, on r²SCAN's bands with spin–orbit coupling", "program": "The DFT code and BoltzTraP2 26.3.1", "known_error": "In our only tests with gaps over 1 eV in r²SCAN, on three oxides and TiCoSb, whose gaps reach 2.2 eV, it fell short of all 14 measured coefficients, typically by a third."}, "notes": ["BoltzTraP2 interpolated the bands from 205 k-points that symmetry leaves distinct, and misses further points near the edges by about 1 meV.", "Each mass is that of one parabolic band with as many electrons and the same conductivity or Seebeck coefficient.", "The values without an axis are for grains of all orientations side by side. In so low a symmetry the axes are the conductivity's principal ones, which are found anew at each doping and temperature.", "While one sign of carrier conducts, the coefficient depends on how the relaxation time changes with energy, and not on its length. The second set of values has scattering in proportion to the density of states, which in doped crystals missed measurements by more, nearly always falling short, and sometimes had the wrong sign.", "The highest power factor is sought among the dopings of 10¹⁷ to 10²¹ per cm³ that give the coefficient the carriers' own sign, and leave the Fermi level within 0.5 eV of the gap.", "Doping only moves the Fermi level in the static crystal's bands, which is crude at 10²¹ per cm³. Phonon drag and polarons are left out, and whether the crystal can be so doped or so heated isn't calculated.", "The remaining notes are on the crystal's structure and ground state.", "The gap in r²SCAN is typically 20 to 30% too narrow, by our tests."], "values": {"net_doping_per_cm3": [1e+18, 1e+19, 1e+20, 1e+21], "seebeck_coefficient_microvolt_per_K": {"300 K": [-626, -428, -238, -89], "600 K": [-722, -523, -327, -143], "900 K": [-761, -563, -365, -169]}, "seebeck_coefficient_with_scattering_by_density_of_states_microvolt_per_K": {"300 K": [-557, -360, -172, -29], "600 K": [-652, -454, -258, -77], "900 K": [-705, -506, -309, -116]}, "seebeck_coefficient_by_axis_microvolt_per_K": {"best conducting": {"300 K": [-637, -440, -249, -102], "600 K": [-736, -538, -341, -156], "900 K": [-773, -574, -376, -179]}, "second": {"300 K": [-624, -426, -235, -80], "600 K": [-710, -511, -314, -125], "900 K": [-746, -548, -350, -152]}, "third": {"300 K": [-606, -408, -216, -65], "600 K": [-702, -504, -308, -131], "900 K": [-752, -554, -357, -166]}}, "conductivity_over_relaxation_time_1e18_per_ohm_m_s": {"300 K": [0.016, 0.16, 1.5, 12], "600 K": [0.011, 0.11, 1.1, 8.9], "900 K": [0.0077, 0.077, 0.76, 6.5]}, "conductivity_over_relaxation_time_by_axis_1e18_per_ohm_m_s": {"best conducting": {"300 K": [0.021, 0.21, 2.1, 19], "600 K": [0.017, 0.17, 1.7, 14], "900 K": [0.012, 0.12, 1.2, 11]}, "second": {"300 K": [0.016, 0.16, 1.6, 12], "600 K": [0.011, 0.11, 1.0, 8.2], "900 K": [0.007, 0.07, 0.69, 5.6]}, "third": {"300 K": [0.01, 0.1, 0.94, 5.6], "600 K": [0.0059, 0.059, 0.57, 4.2], "900 K": [0.0038, 0.038, 0.37, 3.1]}}, "fermi_level_above_the_conduction_band_bottom_eV": {"300 K": [-0.12, -0.06, 0.0, 0.1], "600 K": [-0.32, -0.2, -0.08, 0.07], "900 K": [-0.54, -0.36, -0.18, 0.02]}, "conductivity_mass_in_electron_masses": {"300 K": [1.8, 1.8, 1.8, 2.3], "600 K": [2.5, 2.5, 2.6, 3.2], "900 K": [3.6, 3.6, 3.7, 4.3]}, "seebeck_mass_in_electron_masses": {"300 K": [2.8, 2.8, 2.8, 3.1], "600 K": [2.9, 2.9, 2.9, 2.8], "900 K": [2.7, 2.7, 2.6, 2.4]}, "highest_power_factor_over_relaxation_time_1e10_W_per_m_K2_s": {"300 K": 11, "600 K": 19, "900 K": 19}, "doping_at_that_power_factor_per_cm3": {"300 K": 4e+20, "600 K": 6e+20, "900 K": 8e+20}, "seebeck_coefficient_at_that_power_factor_microvolt_per_K": {"300 K": -140, "600 K": -178, "900 K": -192}, "gap_of_these_bands_eV": 4.48}, "structure": {"cell": {"a": 8.174, "b": 5.226, "c": 7.344, "beta": 92.96}, "sites": [["Mg", "2a", 0, 0, 0], ["Sn", "2c", 0, 0, 0.5], ["S", "4i", 0.3643, 0, 0.223], ["O", "4i", 0.2382, 0, 0.0764], ["O", "4i", 0.2991, 0, 0.4071], ["O", "8j", 0.0307, 0.2678, 0.7925]], "relaxed_in": "r²SCAN", "starting_structure": "a calculated one from the Alexandria database"}, "ground_state": {"method": "r²SCAN", "program": "dft", "energy_above_hull_meV_per_atom": 51, "magnetic_order": "none"}, "notes_on_the_results": {"notes": ["The bands have a gap of 4.48 eV, against a gap of 4.55 eV without spin–orbit coupling.", "Within 0.3 eV of their bottom, the conduction bands have minima at the zone-boundary point k = (0.5, 0.5, 0) (2 valleys) and at the zone-boundary point k = (0, 0, 0.5) (one valley, 0.14 eV higher). Here k is in the reciprocal axes of the conventional cell. Valleys with a barrier of under 15 meV between them count as one."]}, "run_times": {"this_property": ["r²SCAN+SOC single point with band energies, 2 runs (12 atoms, 63 k-points): 14 s (bands at 78 k-points) and 38 s (bands at 167 k-points) on 16 vCPUs (Intel Xeon).", "BoltzTraP2, band interpolation and Boltzmann transport (12 atoms, 10 bands, 205 irreducible k-points): 7 s on 4 vCPUs (AMD EPYC).", "BoltzTraP2, band interpolation and search for valleys (12 atoms, 10 bands, 205 irreducible k-points): 2 s on 4 vCPUs (AMD EPYC).", "Together these used 14 vCPU-minutes."]}}